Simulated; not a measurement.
{"formula": "MnTe2", "space_group": "Pa-3", "property": "relaxed structure and ground state", "method": {"name": "r²SCAN0", "program": "dft", "in_general": "The crystal is relaxed with density functional theory in a plane-wave PAW code, using r²SCAN0, a hybrid of r²SCAN with a quarter of exact exchange, with spin. DFT starts from a learned potential's guess (PET-MAD or PET-OMat) where that lies near the starting structure, and from the starting structure too where the guess goes far. A few collinear magnetic orders are tried wherever a moment survives, and the relaxation keeps the starting symmetry unless such an order lowers it. All this is at 0 K, for perfectly ordered crystals, without zero-point energy, spin–orbit coupling, a Hubbard U or long-range dispersion forces. Here r²SCAN relaxes each crystal first and searches its magnetic orders. r²SCAN0 then relaxes it again on a coarser k-mesh, and its energy is corrected to the usual mesh by the change that r²SCAN shows between the two. In HSE06, where we tested it, that leaves an error of about 2 meV per atom in an insulator, and up to 20 in a metal. Where both functionals give a crystal no moments and a gap of over 0.15 eV, and r²SCAN shows that the coarser mesh displaces its structure, that is corrected in the same way.", "caveats": ["Spin–orbit coupling, which is left out, may narrow this gap. In our tests on 257 tellurides, pooled over methods from PBE and r²SCAN to hybrids and G₀W₀, it took 0.2 eV off the gap in the median, and up to 0.6."]}, "values": {"volume_Å3_per_atom": 28.76, "density_g_per_cm3": 5.97, "formation_energy_eV_per_atom": -0.616, "band_gap_eV": 1.76, "least_direct_gap_eV": 1.94, "magnetic_order": "antiferromagnetic", "net_spin_moment_μB_per_formula_unit": 0.0, "largest_atomic_spin_moment_μB": 4.62}, "structure": {"cell": {"a": 7.015}, "sites": [["Mn", "4a", 0, 0, 0], ["Te", "8c", 0.3875, 0.3875, 0.3875]], "relaxed_in": "r²SCAN0", "starting_structure": "a measured one from the Crystallography Open Database", "before_relaxation": {"space_group": "Pa-3", "cell": {"a": 6.943}, "sites": [["Mn", "4a", 0, 0, 0], ["Te", "8c", 0.386, 0.386, 0.386]]}}, "measured": ["Measured at an unlisted temperature: a = 6.943 Å (Elliott, Journal of the American Chemical Society, 1937; COD 1011352). Cells that old were often given in kX units, and so may be 0.2% too short. The relaxed volume is 3.1% larger. In the measured cell, the relaxed fractional coordinates put every atom within 0.02 Å of its measured place."], "notes_on_the_results": {"notes": ["Relaxed MnTe₂: space group Pa-3, 12 atoms in the primitive cell, 28.76 Å³ per atom, 5.97 g/cm³", "Neighbours: Mn has 6 Te at 2.94 Å [MnTe₆ octahedron, angles 86 to 94°]. Te has 1 Te at 2.73 Å and 3 Mn at 2.94 Å.", "DFT ends in this structure both from the starting structure and from a learned potential's guess. Those two relaxations were in r²SCAN, from whose result r²SCAN0 went on.", "Formation energy: −0.616 eV per atom, from antiferromagnetic δ-Mn (space group Im-3m, not its usual form) and trigonal Te (space group P3_121).", "Magnetism: antiferromagnetic, with no net moment. Spins are opposed in 2/3 of the Mn–Mn pairs at 4.96 Å and in none at 7.01 Å. The spins form alternating (100) layers, 3.5 Å apart. The moments within atomic spheres, whose radii are about 0.4 of each atom's shortest bond and so grow with it, are Mn ±4.62 μB. r²SCAN searched the magnetic orders from seven collinear starts, and its best with opposed spins was then relaxed in r²SCAN0, as were parallel spins. In r²SCAN0 it lies 41 meV per Mn below them. In r²SCAN itself, the best order with opposed spins lies 97 meV per Mn below parallel spins. The parallel state has little or no gap there.", "This order strains the crystal by up to 0.3%, which is averaged out in the structure above.", "r²SCAN had relaxed the crystal to 27.99 Å³ per atom.", "Band gap (r²SCAN0): 1.76 eV, indirect, from X to Γ. The least direct gap is 1.94 eV, at X. Spin–orbit coupling, which is left out, may narrow this gap. In our tests on 257 tellurides, pooled over methods from PBE and r²SCAN to hybrids and G₀W₀, it took 0.2 eV off the gap in the median, and up to 0.6. On this structure r²SCAN's gap is 0.17 eV, from X to R, and its least direct gap is 0.33 eV."]}, "run_times": {"this_calculation": ["r²SCAN single point, 8 runs (12 atoms, spin-polarised): from 5 s (3×3×3 k-mesh) to 30 s (108 k-points) on 4 vCPUs, summing to 2.5 min.", "r²SCAN single point, 11 runs (spin-polarised): from 9 s (12 atoms, 5×5×5 k-mesh, light settings) to 28 s (24 atoms, 64 k-points, light settings) on 16 vCPUs, summing to 3.0 min.", "r²SCAN relaxation, 5 runs (12 atoms, spin-polarised): from 7 s (108 k-points, 2 steps) to 32 s (108 k-points, 3 steps) on 16 vCPUs (Intel Xeon), summing to 91 s.", "r²SCAN0 single point, 3 runs (12 atoms, 3×3×3 k-mesh, spin-polarised): 27 to 42 s each on 16 vCPUs (AMD EPYC), summing to 1.7 min.", "PBEsol+U single point, 4 runs (12 atoms, spin-polarised): from 11 s to 30 s (both of those: 3×3×3 k-mesh) on 4 vCPUs (AMD EPYC), summing to 76 s.", "PBEsol+U search for the lowest filling of the orbitals, 2 runs (12 atoms, spin-polarised, light settings): 11 s (2×2×2 k-mesh) and 24 s (3×3×3 k-mesh) on 4 vCPUs (AMD EPYC).", "r²SCAN0 single point, 2 runs (12 atoms, 3×3×3 k-mesh, spin-polarised): 65 s to 2.2 min each on 16 vCPUs (AMD EPYC).", "r²SCAN0 relaxation, 2 runs (12 atoms, 3×3×3 k-mesh, spin-polarised, 5 steps): 90 s to 2.8 min each on 16 vCPUs.", "r²SCAN single point with band energies, 2 runs (12 atoms, 108 k-points, spin-polarised): 22 s (bands at 42 k-points) and 27 s (bands at 130 k-points) on 16 vCPUs.", "r²SCAN0 single point with band energies (12 atoms, 3×3×3 k-mesh, bands at 4 k-points, spin-polarised): 1.7 min on 16 vCPUs (Intel Xeon).", "Together these used 4.6 vCPU-hours."]}}